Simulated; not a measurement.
{"formula": "Ra2UAmO6", "space_group": "C2/m", "property": "magnetic ground state among collinear orders", "method": {"name": "r²SCAN+U (U = 1 eV on uranium)", "program": "dft", "known_error": "On oxides and halides of Ce and uranium we have tested it on only two measured magnets, which are too few to give its error."}, "notes": ["The moments are spins alone, and a site's is that within a sphere whose radius is about 0.4 of its atom's shortest bond.", "A label such as O2 counts that element's sites, in the structure's order.", "The values with spin–orbit coupling rest on a further run, with no atom moved and the spins started along c. All the others leave it out. A small change in an actinide's spin doesn't show that the coupling matters little.", "Nearly all the compounds of Am and Ra from which the hull is built are copies of like elements' compounds, so a missing competing phase is likelier than usual.", "A partly filled 5f shell has several states in r²SCAN, and a calculation can end in one that is up to 0.1 eV per atom above the lowest, with another gap and another ranking of the magnetic orders. In our tests against measurement, r²SCAN bound trivalent americium too weakly, by about 0.8 eV for each Am atom, and tetravalent by 0.4. So it can make americium divalent where it really isn't.", "r²SCAN puts the filled 5f levels of americium too high and the empty ones too low, so the real gap may be much wider than r²SCAN's, as it was by 1.5 to 2 eV in our tests of three dioxides.", "The ground state's two gaps alone don't show whether spin–orbit coupling has inverted the bands.", "With spin–orbit coupling a gap in r²SCAN+U is usually too narrow, unless the bands are inverted, so it needn't be nearer the real one than the gap without."], "caution": "Some of these results are doubtful; see the notes after them.", "structure": {"cell": {"a": 10.928, "b": 6.266, "c": 6.341, "beta": 125.29}, "sites": [["Ra", "4i", 0.2509, 0, 0.7553], ["U", "2a", 0, 0, 0], ["Am", "2d", 0, 0.5, 0.5], ["O", "4i", 0.2372, 0, 0.298], ["O", "8j", 0.0333, 0.2437, 0.7935]], "relaxed_in": "r²SCAN+U (U = 1 eV on uranium)", "starting_structure": "a guess, made by putting other elements into another crystal's structure, with its cell estimated from like compounds, by learned potentials and a fit to DFT's volumes"}, "values": {"magnetic_order": "antiferromagnetic", "kind_of_order_is_decided_in_this_method": false, "net_moment_μB_per_formula_unit": 0.0, "site_moments_μB": {"U": [0.96, -0.96], "Am": [5.31, -5.31], "O2": [0.04, -0.04, 0.0], "O1": [0.04, -0.04]}, "with_spin_orbit": {"sizes_of_spin_moments_μB": {"U": 0.88, "Am": 5.12}}, "without_it_on_the_same_k_points": {"sizes_of_spin_moments_μB": {"U": 0.96, "Am": 5.31}}, "list_of_orders": [{"order": "parallel spins", "energy_meV_per_magnetic_atom": 0}, {"order": "spins opposed in half of the Am–U pairs at 4.44 Å, none at 4.47 Å, 1/3 of the U–U pairs at 6.28 Å, half at 6.31 Å and none at 6.35 Å", "energy_meV_per_magnetic_atom": 2.5}, {"order": "the ground state's order (spins opposed in none of the Am–U pairs at 4.44 Å, half at 4.47 Å, 2/3 of the U–U pairs at 6.28 Å, half at 6.31 Å and all at 6.35 Å)", "energy_meV_per_magnetic_atom": 4.5}, {"order": "Am opposed to U (spins opposed in all of the Am–U pairs at 4.44 Å, all at 4.47 Å, none of the U–U pairs at 6.28 Å, none at 6.31 Å and none at 6.35 Å)", "energy_meV_per_magnetic_atom": 14.8}]}, "ground_state": {"method": "r²SCAN+U", "program": "dft", "energy_above_hull_meV_per_atom": 0}, "notes_on_the_results": {"notes": ["By their coarse meshes of k-points, the list's energies can be several meV off.", "The crystal's relaxation began in space group P2_1/c with 20 atoms in the primitive cell, and ended within 0.03 Å of the higher symmetry of space group C2/m.", "The moments on uranium and americium are the spins alone, without the orbital moment, which opposes the spin and is usually as large or larger. The real moments on uranium and americium, and their order, may be quite different, or they may vanish.", "The magnetic order is undecided, since the lowest states are too close to rank with confidence. One of them has a net moment of 7.0 μB per formula unit, and the values are for another. Spins are opposed in 1/3 of the Am–U pairs at 4.46 Å and in all of the Am–Am pairs at 6.27 Å. The spins form alternating (1 1 −1) layers, 4.5 Å apart. The pairs that O bridges at over 140° are Am–O–U at 4.46 Å (160 to 165°), 1/3 opposed.", "This is the lowest state found from 16 collinear starts. The list's distances and energies, per U or Am atom, are from rougher runs with fewer k-points, on the structure relaxed from parallel spins. With the two compared states relaxed and with the full k-points, this state lies 0.7 meV per U or Am atom below parallel spins. The list leaves out further states, from +4.7 up.", "In its magnetic order, a distortion strains the crystal by up to 0.6% and shifts atoms by up to 0.04 Å, which is averaged out in the structure that is given. Before that averaging, Am has 6 O (2 at 2.28 and 4 at 2.37 Å); U has 6 O (2 at 2.15, 2 at 2.16 and 2 at 2.19 Å).", "The electrons with a U may settle in several states, and this is the lowest that a search found in this cell."]}}